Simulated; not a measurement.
{"formula": "Cu3SiSe4", "space_group": "I-42m", "property": "orbital make-up of the electronic states", "method": {"name": "r²SCAN, with Löwdin's projections of the states", "program": "our DFT code", "known_error": "In our tests on 61 crystals, our DFT code and VASP agreed within 0.05 eV on a centre and 1 point on a share nine times in ten, but another choice of orbitals often changes a share by 10 to 60% of itself, and typically moves a centre by 0.1 eV, or by 0.3 for an early metal's d and 0.7 for a metal's p."}, "notes": ["Our DFT code projects the states on free atoms' orbitals, made orthogonal by Löwdin's method, and our own script averages over energy, so counts and shares are approximate.", "A shell's centre is the mean energy of the middle 80% of its filled states, over all its element's atoms, and its marks are the means around their 10% and 90% points. Its count includes its share of the bonds, so a formally empty shell has one too.", "Energies are from the Fermi level, and states are counted down to −12 eV, or −17 for Si 3p and Se 4p. A shell may have gaps between its marks, so its centre is a mean and needn't be a level. Weight in a distant band can pull a mark far out, and the centre too.", "Densities of states are of both spins, and are converged to about 5%, except beside narrow peaks and in dips. Those at the Fermi level are averaged over about 0.1 eV, so beside a steep edge they take in its tail.", "The rest of the states lies in shells that aren't named, such as most elements' outer s, or in no orbital, as between the atoms. Most metals' empty p shells aren't projected on, so their neighbours' counts and shares take in part of that weight.", "These states are calculated without spin–orbit coupling, which would split Se 4p."], "values": {"filled_shells": {"Cu 3d": {"electrons_per_atom": 9.7, "centre_eV": -2.13, "lower_mark_eV": -3.7, "upper_mark_eV": -0.9}, "Si 3p": {"electrons_per_atom": 2.3, "centre_eV": null, "lower_mark_eV": null, "upper_mark_eV": -1.8}, "Se 4p": {"electrons_per_atom": 4.7, "centre_eV": -3.68, "lower_mark_eV": -6.1, "upper_mark_eV": -0.7}}, "states_at_the_fermi_level_per_eV_per_atom": 0.69, "mean_states_per_eV_per_atom_in_ranges_from_the_fermi_level": {"−1.5 to 0 eV": 0.94, "−0.3 to 0 eV": 0.7, "0 to 0.3 eV": 0.39, "0 to 1.5 eV": 0.083}, "shares_at_the_fermi_level_percent": {"Se 4p": 54, "Cu 3d": 41, "Si 3p": 1, "the rest": 4}, "states_at_the_fermi_level_per_eV_per_atom_of_its_element": {"Cu 3d": 0.75, "Si 3p": 0.048, "Se 4p": 0.74}}, "structure": {"cell": {"a": 5.467, "c": 10.981}, "sites": [["Cu", "2a", 0, 0, 0], ["Cu", "4d", 0, 0.5, 0.25], ["Si", "2b", 0, 0, 0.5], ["Se", "8i", 0.243, 0.243, 0.3769]], "relaxed_in": "r²SCAN", "starting_structure": "a calculated one from the Open Quantum Materials Database"}, "ground_state": {"method": "r²SCAN", "program": "our DFT code", "energy_above_hull_meV_per_atom": 0, "magnetic_order": "none"}, "notes_on_the_results": {"notes": ["Part of Si 3p lies far down, among the s bands, which pull its lower mark down to −13.8 eV, and can pull its centre too, which comes out at −6.41 eV, so neither is given as a value.", "Within 1.5 eV of the Fermi level the density of states, per eV and atom and averaged over about 0.1 eV, is highest (1.79) at the lower end of that range. Within 1.5 eV of the Fermi level it is lowest (0.000) at +1.05 eV."]}, "run_times": {"this_property": ["Our DFT code, r²SCAN single point with density of states (8 atoms, 7×7×7 k-mesh, 14×14×14 k-mesh for the density of states): 30 s on 16 vCPUs (AMD EPYC)."]}}